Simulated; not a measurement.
{"formula": "LaIrPd2Al4", "space_group": "R-3m", "property": "optical response and colour of a metal", "method": {"name": "r²SCAN", "program": "dft", "known_error": "In our tests on 21 metals, its reflectance near 633 nm missed the measured one by 4 percentage points in the median, but by 19 to 28 in copper, TiN and AuAl₂, and in an earlier test by 38 in VN."}, "notes": ["The spectrum is that of independent particles, without local fields or spin–orbit coupling. The free electrons' damping isn't calculated, but taken as 0.1 eV. The transitions between bands are smeared by 0.1 eV, and their lifetimes, which would smooth peaks and dips, are left out.", "A reflectance is a flat surface's at normal incidence, and the colour is that of its mirror reflection in daylight. They and ε are means over polarisations. The film is free-standing and has that mean ε, and the sunlight is AM1.5G. The sphere is far smaller than the wavelength, and a value for a range is a mean over photon energy. The dip is the lowest clear local minimum from 390 to 750 nm, and its place is only rough.", "r²SCAN misplaces the f levels of La, so the transitions from or to them are unreliable.", "The lowest plasmon is taken as the first energy at which ε₁ rises through zero with an ε₂ under 2, or under 5 if that zero is sharp. The strongest peak of energy loss can lie far higher. Over 8 eV ε₁ often grazes zero, so the plasmon can be many eV wide, and another zero could have counted. Its energy hasn't been tested against measurement."], "values": {"unscreened_plasma_energy_of_free_electrons_eV": 4.16, "least_unscreened_plasma_energy_over_polarisations_eV": 2.99, "polarisation_of_plasmon_and_onset": "across c", "lowest_plasmon_eV": 15.87, "interband_onset_eV": null, "reflectance_percent": {"450 nm": 44, "550 nm": 51, "633 nm": 51, "650 nm": 52}, "permittivity_at_633_nm": {"ε1": -1.8, "ε2": 13}, "dip_in_reflectance": {"wavelength_nm": 600, "reflectance_percent": 48}, "interband_ε2": {"0.5 eV": 36, "0.75 eV": 45, "1 eV": 35, "1.25 eV": 22, "1.5 eV": 18, "2 eV": 13, "3 eV": 8.4, "5 eV": 7.8}, "plasmonic_quality_−ε1/ε2_at_633_nm": 0.14, "colour_CIELAB": {"L*": 76, "a*": -5, "b*": 6, "C*": 8}, "sunlight_absorbed_by_an_opaque_piece_percent": 44, "daylight_through_a_10_nm_film_percent": 31, "width_of_hyperbolic_range_eV": 0.0, "absorption_of_a_small_sphere_in_water_um2_per_um3": {"400 to 700 nm": 22, "700 to 1350 nm": 6.3}, "mean_interband_ε2_from_800_to_2500_nm": 32}, "structure": {"cell": {"a": 4.241, "c": 27.905}, "sites": [["La", "3a", 0, 0, 0], ["Ir", "3b", 0, 0, 0.5], ["Pd", "6c", 0, 0, 0.2302], ["Al", "6c", 0, 0, 0.1358], ["Al", "6c", 0, 0, 0.4085]], "relaxed_in": "r²SCAN", "starting_structure": "a calculated one from the Alexandria database"}, "ground_state": {"method": "r²SCAN", "program": "dft", "energy_above_hull_meV_per_atom": 83, "magnetic_order": "none"}, "notes_on_the_results": {"notes": ["The free electrons' plasma energy is 4.16 eV (4.6 across c and 3.0 along c). The plasmon is given for light polarised across c, where the crystal conducts best. That polarisation's ε₁ first rises through zero at 2.94 eV, but with an ε₂ of 7.9 that is too damped to count as a plasmon. The lowest zero that is sharp, or has little loss, is the plasmon at 15.87 eV.", "Up to 8 eV, the mean ε₂ of the transitions between bands has a local peak of 47 at 0.8 eV. For light polarised across c, the ε₂ of the transitions between bands is already over 1 at 0.3 eV, the lowest energy that is looked at, so no onset is given. A clear window, in which it stays under 1 just above the plasmon, is looked for only where the plasmon lies under 5 eV.", "At 633 nm, by axis, ε is −4.5 + 13i across c and 3.6 + 13i along c. Depending on the polarisation, it reflects 55% across c and 42% along c, a contrast of 13 points.", "The absorption of a small sphere of it in water has no strong, clear peak between 0.5 and 5 eV, but rises to 59 μm² per μm³ by 5 eV. The sphere's plasmon needs ε₁ near −3.5 and a small ε₂.", "From 0.49 eV to 1.35 eV, ε₁ is negative for one polarisation and positive for another, and that is the widest of several such stretches. But to count as hyperbolic it has to be larger in size than ε₂ in both, and no such range is 0.05 eV wide. Within that stretch it comes nearest at 0.67 eV, where ε is −13 + 51i across c and 8.0 + 34i along c."]}, "run_times": {"this_property": ["r²SCAN single point with independent-particle optics (8 atoms, 400 k-points, 109 bands, k·p interpolation between the k-points): 61 s on 4 vCPUs (AMD EPYC)."]}}